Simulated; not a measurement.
{"formula": "NaGeH", "space_group": "P2_1/m", "property": "electric field gradients and quadrupole couplings", "method": {"name": "r²SCAN", "program": "dft", "known_error": "In our tests on 74 crystals, 83 quadrupole couplings of various elements lay typically 10% from the measured ones, and within 25% four times in five, though small ones can be far off."}, "notes": ["The gradients are for atoms at rest. Vzz is the tensor's principal value of largest size. A coupling is the size of eQVzz/h, for the isotope's tabulated quadrupole moment Q (Stone, IAEA, INDC(NDS)-0833, 2021).", "Our tests had no ²H."], "caution": "The crystal's structure or ground state is in some doubt; see the notes after the results.", "values": {"sites": {"Na": {"Vzz_1e21_V_per_m2": -0.6, "asymmetry": 0.37, "Vzz_axis": "towards a neighbouring H", "isotope": "23Na", "quadrupole_coupling_size_MHz": 1.5, "highest_NQR_line_MHz": 0.766}, "Ge": {"Vzz_1e21_V_per_m2": -8.97, "asymmetry": 0.59, "isotope": "73Ge", "quadrupole_coupling_size_MHz": 42.5, "highest_NQR_line_MHz": 6.88}, "H": {"Vzz_1e21_V_per_m2": 0.95, "asymmetry": 0.12, "isotope": "2H", "quadrupole_coupling_size_MHz": 0.066, "highest_NQR_line_MHz": 0.051}}}, "structure": {"cell": {"a": 4.733, "b": 3.995, "c": 6.049, "beta": 113.08}, "sites": [["Na", "2e", 0.1108, 0.25, 0.2981], ["Ge", "2e", 0.4448, 0.25, 0.8545], ["H", "2e", 0.7898, 0.25, 0.8637]], "relaxed_in": "r²SCAN", "starting_structure": "a calculated one from the Alexandria database"}, "ground_state": {"method": "r²SCAN", "program": "dft", "energy_above_hull_meV_per_atom": 20, "magnetic_order": "none"}, "notes_on_the_results": {"notes": ["The remaining notes are on the crystal's structure and ground state.", "In r²SCAN, a gap as narrow as this crystal's is often half the real one, or less."]}, "run_times": {"this_property": ["r²SCAN single point with electric field gradients (6 atoms, 350 k-points): 11 s on 4 vCPUs (Intel Xeon)."]}}